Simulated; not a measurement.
{"formula": "Y3In3HfSe8", "space_group": "R-3m", "property": "Seebeck coefficient against doping and temperature", "of": {"carriers": "electrons"}, "method": {"name": "Boltzmann equation at a constant relaxation time, on r²SCAN's bands with spin–orbit coupling and without rVV10", "program": "The DFT code and BoltzTraP2 26.3.1", "known_error": "In our tests on 18 doped crystals with gaps under 1 eV in r²SCAN, it missed 76 measured coefficients by 24 μV/K in the median, and nine in ten by under 100."}, "notes": ["BoltzTraP2 interpolated the bands from 93 k-points that symmetry leaves distinct, and misses further points near the edges by about 1 meV.", "The undoped values hang on the gap, and the coefficient above all on the assumption that electrons and holes have the same relaxation time. At 300 K they hold only for a perfect crystal, since a real one's defects can outnumber so few carriers.", "Each mass is that of one parabolic band with as many electrons and the same conductivity or Seebeck coefficient. Those are of the electrons alone, and count the undoped crystal's own among them.", "While one sign of carrier conducts, the coefficient depends on how the relaxation time changes with energy, and not on its length. The second set of values has scattering in proportion to the density of states, which in doped crystals missed measurements by more, nearly always falling short, and sometimes had the wrong sign.", "The highest power factor is sought among the dopings of 10¹⁷ to 10²¹ per cm³ that give the coefficient the carriers' own sign, and leave the Fermi level within 0.5 eV of the gap.", "Doping only moves the Fermi level in the static crystal's bands, which is crude at 10²¹ per cm³. Phonon drag and polarons are left out, and whether the crystal can be so doped or so heated isn't calculated."], "caution": "Some of these results are doubtful; see the notes after them.", "structure": {"cell": {"a": 8.061, "c": 23.005}, "sites": [["Y", "9d", 0.5, 0, 0.5], ["In", "9e", 0.5, 0, 0], ["Hf", "3b", 0, 0, 0.5], ["Se", "6c", 0, 0, 0.2371], ["Se", "18h", 0.1578, 0.8422, 0.5682]], "relaxed_in": "r²SCAN+rVV10", "starting_structure": "a calculated one from the Alexandria database"}, "values": {"net_doping_per_cm3": [1e+18, 1e+19, 1e+20, 1e+21], "seebeck_coefficient_microvolt_per_K": {"300 K": [-485, -291, -117, -23], "600 K": [-5, -335, -179, -54], "900 K": [90, -90, -217, -85]}, "seebeck_coefficient_with_scattering_by_density_of_states_microvolt_per_K": {"300 K": [-421, -238, -87, 13], "600 K": [277, -164, -144, 7], "900 K": [218, 177, -141, -11]}, "seebeck_coefficient_by_axis_microvolt_per_K": {"a": {"300 K": [-486, -292, -118, -21], "600 K": [-218, -356, -180, -51], "900 K": [-77, -234, -221, -82]}, "c": {"300 K": [-425, -258, -67, -148], "600 K": [414, 193, -129, -196], "900 K": [315, 346, -23, -204]}}, "conductivity_over_relaxation_time_1e18_per_ohm_m_s": {"300 K": [0.047, 0.47, 4.3, 26], "600 K": [0.16, 0.43, 3.9, 26], "900 K": [0.83, 0.79, 3.5, 25]}, "conductivity_over_relaxation_time_by_axis_1e18_per_ohm_m_s": {"a": {"300 K": [0.069, 0.68, 6.3, 38], "600 K": [0.16, 0.62, 5.7, 38], "900 K": [0.71, 0.89, 5.2, 36]}, "c": {"300 K": [0.0035, 0.033, 0.23, 1.1], "600 K": [0.16, 0.05, 0.17, 1.8], "900 K": [1.1, 0.59, 0.22, 2.2]}}, "undoped_seebeck_coefficient_microvolt_per_K": {"300 K": 230, "600 K": 135, "900 K": 108}, "undoped_seebeck_coefficient_with_scattering_by_density_of_states_microvolt_per_K": {"300 K": 534, "600 K": 298, "900 K": 219}, "undoped_seebeck_coefficient_by_axis_microvolt_per_K": {"a": {"300 K": -103, "600 K": -71, "900 K": -53}, "c": {"300 K": 648, "600 K": 392, "900 K": 310}}, "undoped_conductivity_over_relaxation_time_1e18_per_ohm_m_s": {"300 K": 0.0029, "600 K": 0.18, "900 K": 0.85}, "undoped_conductivity_over_relaxation_time_by_axis_1e18_per_ohm_m_s": {"a": {"300 K": 0.0024, "600 K": 0.15, "900 K": 0.71}, "c": {"300 K": 0.0039, "600 K": 0.24, "900 K": 1.1}}, "undoped_carriers_of_each_sign_per_cm3": {"300 K": 1.8e+16, "600 K": 1.2e+18, "900 K": 6.4e+18}, "fermi_level_above_the_conduction_band_bottom_eV": {"300 K": [-0.08, -0.02, 0.07, 0.36], "600 K": [-0.19, -0.1, 0.04, 0.34], "900 K": [-0.23, -0.18, 0.0, 0.31]}, "conductivity_mass_in_electron_masses": {"300 K": [0.6, 0.61, 0.66, 1.1], "600 K": [0.68, 0.69, 0.73, 1.1], "900 K": [0.77, 0.77, 0.81, 1.1]}, "seebeck_mass_in_electron_masses": {"300 K": [0.95, 0.95, 0.94, 0.77], "600 K": [0.89, 0.89, 0.86, 0.92], "900 K": [0.86, 0.86, 0.85, 1.0]}, "highest_power_factor_over_relaxation_time_1e10_W_per_m_K2_s": {"300 K": 6.1, "600 K": 13, "900 K": 19}, "doping_at_that_power_factor_per_cm3": {"300 K": 6e+19, "600 K": 1e+20, "900 K": 2e+20}, "seebeck_coefficient_at_that_power_factor_microvolt_per_K": {"300 K": -151, "600 K": -164, "900 K": -156}, "gap_of_these_bands_eV": 0.32}, "ground_state": {"method": "r²SCAN+rVV10", "program": "dft", "energy_above_hull_meV_per_atom": 38, "magnetic_order": "none"}, "notes_on_the_results": {"notes": ["The undoped crystal's own electrons and holes change the coefficient by 10 μV/K or more up to 10¹⁹ per cm³ at 600 K and up to 10¹⁹ at 900 K, and the second set's often at heavier doping and lower temperature too. Those values, of which some even have their sign reversed, hang on the gap, and on giving electrons and holes the same relaxation time. r²SCAN usually makes a gap too narrow. HSE06 gives these bands a gap of 0.60 eV.", "The bands have a gap of 0.32 eV, against a gap of 0.34 eV without spin–orbit coupling.", "Within 0.3 eV of their bottom, the conduction bands have minima at the zone-boundary point k = (0, 0, 1.5) (one valley). Here k is in the reciprocal axes of the conventional cell. Valleys with a barrier of under 15 meV between them count as one.", "The values without an axis are for grains of all orientations side by side. It can conduct under 5% as well along c as it does at best, so the coefficient there is of little use, and a few carriers of the other sign can set it.", "The remaining notes are on the crystal's structure and ground state.", "In r²SCAN+rVV10, a gap as narrow as this crystal's is often half the real one, or less."]}, "run_times": {"this_property": ["r²SCAN single point, 2 runs (15 atoms): 9 s (25 k-points) and 16 s (108 k-points) on 4 vCPUs (AMD EPYC).", "r²SCAN single point with band energies (15 atoms, 4×4×4 k-mesh, bands at 52 k-points): 16 s on 16 vCPUs (AMD EPYC).", "r²SCAN single point with band energies (15 atoms, 4×4×4 k-mesh, bands at 22 k-points): 30 s on 4 vCPUs (AMD EPYC).", "r²SCAN+SOC single point with band energies, 4 runs (15 atoms, 4×4×4 k-mesh): from 33 s (bands at 16 k-points) to 1.9 min (bands at 71 k-points) on 16 vCPUs (Intel Xeon), summing to 3.8 min.", "BoltzTraP2, band interpolation and Boltzmann transport (15 atoms, 8 bands, 93 irreducible k-points): 5 s on 4 vCPUs (Intel Xeon).", "BoltzTraP2, band interpolation and search for valleys (15 atoms, 8 bands, 93 irreducible k-points): 4 s on 4 vCPUs (Intel Xeon).", "Together these used 70 vCPU-minutes."]}}